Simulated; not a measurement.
{"formula": "K2CoV2O7", "space_group": "P-42_1m", "property": "band gap and magnetic moments under pressure", "method": {"name": "r²SCAN+U (U = 2.3 eV on Co and 1 eV on V), from cells of slightly less and more volume with the shape and atoms relaxed, at 0 K", "program": "dft", "known_error": "In our tests of r²SCAN on nine mostly stiff crystals without moments, the gap's dE/d ln V was on average 1.0 eV from the measured one and its dE/dP 7 meV per GPa, though a soft crystal's error per GPa can be many times that, and those tests say nothing of a magnet's slopes."}, "notes": ["The remaining notes are on the crystal's structure and ground state.", "In our tests on oxides, the gap in r²SCAN with a U missed measured ones by 0.5 eV on average, and was about as often too wide as too narrow.", "r²SCAN+U can choose the wrong magnetic order, or give one to a crystal that really has none."], "caution": "The crystal's structure or ground state is in some doubt; see the notes after the results.", "structure": {"cell": {"a": 8.454, "c": 5.577}, "sites": [["K", "4e", 0.1606, 0.6606, 0.4907], ["Co", "2a", 0, 0, 0], ["V", "4e", 0.3576, 0.8576, 0.0513], ["O", "2c", 0, 0.5, 0.8432], ["O", "4e", 0.3545, 0.8545, 0.756], ["O", "8f", 0.089, 0.1796, 0.8276]], "relaxed_in": "r²SCAN+U (U = 2.3 eV on Co and 1 eV on V)", "starting_structure": "a calculated one from the Materials Project"}, "values": {"gap_slope_with_pressure_meV_per_GPa": -27.0, "gap_slope_with_log_volume_eV": 1.07, "least_direct_gap_slope_with_log_volume_eV": 1.0, "log_moment_slope_with_log_volume": 0.0, "hydrostatic_bulk_modulus_GPa": 39.6}, "ground_state": {"method": "r²SCAN+U", "program": "dft", "energy_above_hull_meV_per_atom": 0, "band_gap_eV": 2.74, "magnetic_order": "ferromagnetic", "kind_of_order_is_decided_in_this_method": false}, "notes_on_the_results": {"notes": ["With 2% less and more volume (steps of 0.02 in ln V), and the shape and atoms relaxed, in the same magnetic order, the pressure changes by +0.83 and −0.76 GPa, which is a bulk modulus of 39.6 GPa. Each 1% of volume changes a by 0.19% and c by 0.61%.", "The r²SCAN+U gap changes by −21 meV when squeezed and by +21 meV when stretched, so dE/d ln V is 1.07 eV and dE/dP is −27.0 meV per GPa.", "The least direct gap changes by −20 meV when squeezed and by +20 meV when stretched, so its dE/d ln V is 1.00 eV and its dE/dP is −25.3 meV per GPa.", "The integral of the spin density's size, which is 0.25 μB per atom, changes by 0.00% when squeezed and by 0.00% when stretched, so d ln m/d ln V is 0.00. The net moment doesn't change.", "The remaining notes are on the crystal's structure and ground state.", "The magnetic order is undecided, since the lowest states are too close to rank with confidence."]}, "run_times": {"this_property": ["r²SCAN+U relaxation in a fixed cell, 5 runs (24 atoms, 175 k-points, spin-polarised): from 41 s (1 step) to 2.6 min (6 steps) on 16 vCPUs (AMD EPYC), summing to 7.0 min.", "r²SCAN+U single point with band energies, 3 runs (24 atoms, 175 k-points, bands at 34 k-points, spin-polarised): 41 to 49 s each on 16 vCPUs (AMD EPYC), summing to 2.3 min.", "Together these used 2.5 vCPU-hours."]}}